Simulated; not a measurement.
{"formula": "PbYbCuSe3", "space_group": "Cmcm", "property": "magnetic ground state among collinear orders", "method": {"name": "r²SCAN", "program": "dft", "known_error": "On compounds of Ce, Yb and the actinides in our tests, it told rightly whether a magnet has a net moment or is an antiferromagnet in 29 of 41, and gave moments to 30 of 43 that have no magnetic order."}, "notes": ["The moments are spins alone, and a site's is that within a sphere whose radius is about 0.4 of its atom's shortest bond.", "The values with spin–orbit coupling rest on a further run, with no atom moved and the spins started along c. All the others leave it out.", "r²SCAN binds trivalent Yb too weakly, by about 0.6 eV for each Yb atom beyond its usual error, and divalent YbCl₂ by 0.4, in our tests against measurement. It also puts Yb's filled 4f levels too high, which narrows the gap of a compound of divalent Yb or closes it.", "r²SCAN can give a metal moments that are too large, or that the real one lacks, and can choose the wrong order."], "caution": "Some of these results are doubtful; see the notes after them.", "values": {"magnetic_order": "antiferromagnetic", "kind_of_order_is_decided_in_this_method": true, "net_moment_μB_per_formula_unit": 0.0, "site_moments_μB": {"Yb": [0.55, -0.55]}, "with_spin_orbit": {"sizes_of_spin_moments_μB": {"Yb": 0.45}}, "without_it_on_the_same_k_points": {"sizes_of_spin_moments_μB": {"Yb": 0.55}}, "list_of_orders": [{"order": "the ground state's order (spins opposed in all of the Yb–Yb pairs at 4.02 Å, none at 5.32 Å and half at 7.08 Å)", "energy_meV_per_magnetic_atom": -19.8}, {"order": "spins opposed in all of the Yb–Yb pairs at 4.02 Å, half at 5.32 Å and half at 7.08 Å", "energy_meV_per_magnetic_atom": -11.9}, {"order": "spins opposed in all of the Yb–Yb pairs at 4.02 Å, all at 5.32 Å and half at 7.08 Å", "energy_meV_per_magnetic_atom": -10.7}, {"order": "spins opposed in none of the Yb–Yb pairs at 4.02 Å, all at 5.32 Å and all at 7.08 Å", "energy_meV_per_magnetic_atom": -2.4}, {"order": "parallel spins", "energy_meV_per_magnetic_atom": 0}]}, "structure": {"cell": {"a": 4.014, "b": 13.619, "c": 10.598}, "sites": [["Pb", "4c", 0, 0.2403, 0.25], ["Yb", "4a", 0, 0, 0], ["Cu", "4c", 0, 0.5283, 0.25], ["Se", "4c", 0, 0.9232, 0.25], ["Se", "8f", 0, 0.3608, 0.5691]], "relaxed_in": "r²SCAN", "starting_structure": "a calculated one from the Materials Project"}, "ground_state": {"method": "r²SCAN", "program": "dft", "energy_above_hull_meV_per_atom": 13}, "notes_on_the_results": {"notes": ["By their coarse meshes of k-points, the list's energies can be several meV off.", "Spins are opposed in all of the Yb–Yb pairs at 4.01 Å and in none at 5.30 Å. The spins form alternating (110) layers, 3.9 Å apart.", "This is the lowest state found from ten collinear starts. The list's distances and energies, per Yb, are from rougher runs with fewer k-points, on the structure to which parallel spins first relaxed. With the two compared states relaxed and with the full k-points, this state lies 15.4 meV per Yb below parallel spins. The list leaves out further states, from −2.1 up.", "Parallel spins gain 6.7 meV per Yb by a distortion that changes the crystal's symmetry, to which an opposed order led, and the comparison allows for that. Much of that gain may come from another filling of the f orbitals, and not from the atoms' moves.", "In its magnetic order, a distortion shifts atoms by up to 0.04 Å, which is averaged out in the structure that is given.", "With an open 4f shell on Yb, the crystal may really have a gap: in our tests r²SCAN left none in NaYbS₂, to which HSE06 gave 2.2 eV.", "Spin–orbit coupling takes the ground state's density of states at the Fermi level from 0.57 to 0.70 per eV per atom."]}}